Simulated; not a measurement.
{"material": "amorphous SiO₂/largely crystalline HfO₂ with an oxide layer of 50% Nb and 50% W", "family": "dipole layers between amorphous silica and largely crystalline hafnia", "design": {"dopant": "W", "codopant": "Nb", "share": 50}, "added_cations_1e14_per_cm2": {"Nb": 3.63, "W": 3.63}, "method": "Learned potentials made this structure. NEP89 quenched the two films, and PET-MAD relaxed them, and then, with every mass set to 25 u, melted the middle of the stack at 5000 K, held it at 3200 K for 4.5 ps, cooled it to 1400 K in 9 ps and then to 100 K, and relaxed it. r²SCAN at 500 eV (PAW, Γ point, dipole correction) then relaxed it for up to 12 steps, towards 0.12 eV/Å. Atoms tagged 0 stayed where the potentials put them, and those tagged 2 moved as one body. The undoped stacks' and crystalline oxides' values were calculated beforehand in the DFT code, with the same PAW files. A threshold shift is the vacuum step of a blank, which is the same stack with a layer of HfO₂, less this stack's.", "check_against_measurements": "This method missed its check: for six elements, differences between mean shifts were 0.32 V off, where 0.25 was allowed and predicting no change gives 0.44. That supports a large change's direction, and not its size. The other quantities are unchecked. No measured shift was compared for Nb. No measured shift was compared for W.", "limits": "There is no silicon channel, gate metal or fixed charge, and the layer was put at the interface by hand. The potentials have no explicit long-range electrostatics. PET-MAD's energies favour large dipoles more than r²SCAN's do, so it probably exaggerates differences between layers. The slab's free faces can set its gap. The melt's height is fixed by an assumed volume for each oxide, which the added thickness mostly repeats.", "note": "This is one small glass. Its step scatters from glass to glass by 0.6 to 1.2 V, depending on the layer, so only the mean of many is a prediction. A state's shares are as the DFT code divides it among the atoms, and another division would give other shares.", "zero_of_the_shifts": "The blank only adds HfO₂ to HfO₂, which should shift nothing, yet its vacuum step lies 0.26 ± 0.05 V from that of the stack with no layer, for an unknown cause. So the zero of these shifts is unsure by about that much, and those from the blank were mostly more negative than the measured ones. This layer's mean shift is negative from the blank and positive from the stack with no layer, so the calculation doesn't show which way it moves a threshold.", "threshold_shift_of_all_cells_V": {"mean": -0.251, "standard_error": 0.067, "cells": 125, "mean_from_the_stack_with_no_layer": 0.015}, "r2SCAN": {"vacuum_step_hafnia_less_silica_eV": -1.839, "slab_gap_eV": 3.558, "highest_filled_state_shares": {"Si": 0.0, "O": 0.96, "Hf": 0.03, "Nb": 0.01, "W": 0.0}, "lowest_empty_state_shares": {"Si": 0.0, "O": 0.35, "Hf": 0.04, "Nb": 0.19, "W": 0.41}, "threshold_shift_V": 0.446, "largest_force_left_eV_per_angstrom": 0.115, "dopants": {"Nb": {"effective_coordination_number": 4.88, "oxygen_bond_angstrom": 1.92, "share_of_its_oxygens_on_Si": 0.11, "share_of_its_oxygens_on_Hf": 0.47}, "W": {"effective_coordination_number": 4.6, "oxygen_bond_angstrom": 1.834, "share_of_its_oxygens_on_Si": 0.11, "share_of_its_oxygens_on_Hf": 0.39}}, "Si_O_Si_bridges": 46, "oxygens_on_one_Si": 4, "O_O_bonds": 0}, "structure_from_the_learned_potentials": {"cell_angstrom": [10.5, 10.5, 30.0], "elements": "Si O O O O O O O O O Si Si O Si O O O O O Si O O Si Si Si O O Si O O O O O Si Si Si Si O O O Si O Si O O Si O Si O O O O O O O Si Si O O Si O Si Si O O Si O O O O O Si Hf Hf O Hf Hf O O O Hf O Hf O O O O O O O O O O O Hf Hf O O O O O O O O O O O Hf O O O Hf O Hf Hf O Hf O O Hf O Hf Hf O O Hf O O Hf O O Hf Hf O Hf O O O Hf O Hf O O Hf O O O O O Nb O O Nb O W O O O O W W Nb O O W O O O O O O O O Nb", "tags": "010010000000111110100001100110100011110101010110101010110010011000011110111212122212222222211122112221121221121212111212122211122111212111121221111111111111111111111111111111", "positions_angstrom": [[1.001, 0.464, 6.099], [1.078, 9.577, 9.876], [0.733, 9.462, 5.473], [10.414, 1.648, 5.758], [2.859, 9.764, 11.911], [9.079, 9.995, 8.437], [3.467, 5.588, 7.312], [7.79, 6.24, 5.111], [2.524, 7.428, 5.486], [0.857, 7.606, 7.424], [3.625, 1.691, 6.563], [9.263, 5.832, 5.694], [9.928, 3.362, 11.347], [4.325, 9.637, 12.58], [5.448, 6.369, 19.365], [8.039, 4.728, 12.25], [7.473, 7.129, 11.94], [1.061, 4.887, 7.661], [2.19, 9.512, 16.145], [0.24, 6.236, 8.054], [2.949, 3.075, 7.05], [9.174, 3.035, 7.791], [0.988, 7.881, 5.822], [8.63, 6.211, 12.629], [2.552, 3.772, 10.958], [4.939, 6.402, 5.163], [7.831, 2.153, 5.733], [0.209, 1.972, 11.2], [0.216, 6.336, 9.639], [4.55, 7.909, 7.243], [5.955, 2.773, 12.817], [6.599, 3.22, 7.791], [0.977, 0.293, 7.705], [2.572, 4.368, 7.924], [8.436, 3.848, 10.995], [0.057, 10.468, 8.975], [0.946, 6.406, 11.084], [7.435, 9.127, 10.313], [10.41, 6.859, 5.101], [5.322, 8.596, 11.854], [3.802, 6.824, 6.278], [7.651, 2.601, 10.216], [9.294, 2.764, 6.167], [8.321, 4.746, 9.594], [5.089, 1.95, 5.895], [6.507, 7.948, 10.947], [2.964, 4.13, 9.443], [7.906, 3.385, 8.768], [1.741, 2.374, 10.985], [3.947, 0.714, 7.796], [4.146, 9.282, 14.119], [9.305, 6.053, 7.318], [10.175, 1.23, 9.887], [6.349, 5.993, 7.273], [1.749, 5.051, 11.52], [4.913, 2.103, 11.733], [7.565, 9.588, 8.767], [6.233, 4.165, 5.336], [2.138, 7.532, 10.879], [6.339, 5.727, 5.666], [6.504, 0.295, 8.541], [4.857, 0.352, 9.068], [2.505, 9.09, 10.476], [2.498, 0.951, 5.651], [7.126, 8.416, 7.748], [6.422, 2.822, 6.204], [9.533, 4.225, 5.442], [10.157, 6.532, 12.09], [5.835, 7.198, 9.631], [4.91, 1.529, 10.207], [3.901, 9.567, 9.636], [5.906, 7.376, 7.978], [1.743, 3.051, 20.789], [8.88, 2.738, 20.735], [7.195, 4.868, 17.426], [8.839, 7.043, 24.47], [5.35, 7.943, 20.754], [1.836, 8.298, 22.885], [1.988, 9.425, 19.195], [1.839, 0.323, 23.08], [3.588, 9.71, 23.369], [5.338, 8.298, 22.887], [7.398, 5.654, 19.429], [0.091, 5.894, 24.893], [3.588, 3.087, 24.84], [8.838, 5.571, 23.084], [0.088, 8.333, 24.842], [5.337, 3.047, 22.884], [7.084, 3.086, 24.84], [7.088, 8.336, 24.845], [3.59, 0.647, 24.894], [8.696, 8.174, 15.773], [8.259, 9.176, 19.276], [0.778, 1.482, 17.804], [3.589, 4.458, 23.369], [0.088, 9.708, 23.372], [3.577, 6.874, 20.914], [1.802, 4.13, 19.069], [0.089, 3.085, 24.838], [7.087, 0.646, 24.899], [1.839, 3.048, 22.884], [7.115, 6.96, 21.062], [7.052, 4.305, 21.022], [3.589, 5.896, 24.896], [3.58, 9.375, 21.216], [8.838, 8.298, 22.887], [5.34, 0.322, 23.08], [6.964, 0.36, 19.611], [9.276, 6.558, 19.835], [5.337, 5.572, 23.081], [0.155, 1.72, 21.0], [7.088, 9.709, 23.374], [6.323, 6.444, 15.563], [1.84, 7.043, 24.467], [5.481, 2.994, 20.603], [3.957, 0.433, 17.602], [5.994, 3.359, 17.196], [8.837, 0.322, 23.085], [7.072, 2.736, 15.422], [5.339, 1.794, 24.468], [1.466, 6.61, 19.56], [8.838, 1.794, 24.469], [5.338, 7.044, 24.47], [7.087, 5.897, 24.894], [3.606, 4.02, 21.159], [3.491, 5.505, 19.346], [2.302, 1.304, 19.916], [0.089, 0.646, 24.894], [1.84, 1.795, 24.467], [0.083, 9.216, 21.076], [8.912, 1.087, 19.44], [0.357, 0.383, 19.433], [7.087, 4.459, 23.369], [0.117, 4.272, 21.193], [0.089, 4.459, 23.368], [9.181, 9.138, 12.852], [7.138, 1.759, 21.127], [5.348, 9.354, 19.29], [8.707, 8.169, 20.885], [1.841, 5.573, 23.077], [0.064, 5.244, 18.916], [3.584, 8.337, 24.839], [8.838, 3.048, 22.885], [1.932, 8.126, 20.755], [4.961, 0.661, 12.582], [8.922, 4.062, 19.212], [10.126, 9.667, 17.665], [4.671, 4.398, 16.078], [2.167, 1.625, 15.296], [8.216, 6.27, 16.101], [5.122, 0.977, 15.222], [7.044, 9.507, 21.313], [4.036, 9.811, 15.941], [6.466, 2.121, 18.67], [6.496, 1.581, 14.2], [7.706, 7.316, 17.813], [10.013, 0.403, 15.112], [3.568, 6.472, 14.612], [7.462, 0.016, 14.545], [9.143, 0.207, 13.5], [8.447, 9.049, 17.372], [1.101, 0.608, 16.191], [4.812, 1.133, 20.39], [8.683, 6.094, 14.256], [4.509, 6.234, 16.002], [3.874, 3.34, 11.768], [7.96, 1.457, 12.776], [4.748, 8.278, 16.536], [9.775, 5.673, 17.069], [4.8, 3.931, 18.857], [0.02, 1.03, 12.5], [7.267, 10.346, 17.288], [3.396, 6.243, 17.492], [3.679, 10.492, 19.402]]}, "structure_after_r2SCAN": {"cell_angstrom": [10.5, 10.5, 30.0], "elements": "Si O O O O O O O O O Si Si O Si O O O O O Si O O Si Si Si O O Si O O O O O Si Si Si Si O O O Si O Si O O Si O Si O O O O O O O Si Si O O Si O Si Si O O Si O O O O O Si Hf Hf O Hf Hf O O O Hf O Hf O O O O O O O O O O O Hf Hf O O O O O O O O O O O Hf O O O Hf O Hf Hf O Hf O O Hf O Hf Hf O O Hf O O Hf O O Hf Hf O Hf O O O Hf O Hf O O Hf O O O O O Nb O O Nb O W O O O O W W Nb O O W O O O O O O O O Nb", "tags": "010010000000111110100001100110100011110101010110101010110010011000011110111212122212222222211122112221121221121212111212122211122111212111121221111111111111111111111111111111", "positions_angstrom": [[1.001, 0.464, 6.099], [1.108, 9.574, 9.875], [0.733, 9.462, 5.473], [10.414, 1.648, 5.758], [2.847, 9.667, 11.963], [9.079, 9.995, 8.437], [3.467, 5.588, 7.312], [7.79, 6.24, 5.111], [2.524, 7.428, 5.486], [0.857, 7.606, 7.424], [3.625, 1.691, 6.563], [9.263, 5.832, 5.694], [10.035, 3.432, 11.22], [4.356, 9.676, 12.556], [6.01, 6.826, 19.378], [8.201, 4.784, 12.261], [7.546, 7.168, 11.95], [1.061, 4.887, 7.661], [2.586, 9.842, 16.306], [0.24, 6.236, 8.054], [2.949, 3.075, 7.05], [9.174, 3.035, 7.791], [0.988, 7.881, 5.822], [8.754, 6.291, 12.61], [2.616, 3.806, 10.939], [4.939, 6.402, 5.163], [7.831, 2.153, 5.733], [0.29, 2.023, 11.141], [0.228, 6.323, 9.637], [4.55, 7.909, 7.243], [6.069, 2.799, 12.676], [6.599, 3.22, 7.791], [0.977, 0.293, 7.705], [2.572, 4.368, 7.924], [8.516, 3.898, 10.972], [0.066, 10.454, 8.978], [1.021, 6.422, 11.043], [7.436, 9.141, 10.314], [10.41, 6.859, 5.101], [5.356, 8.589, 11.891], [3.802, 6.824, 6.278], [7.714, 2.622, 10.24], [9.294, 2.764, 6.167], [8.299, 4.773, 9.571], [5.089, 1.95, 5.895], [6.53, 7.955, 10.961], [3.024, 4.188, 9.433], [7.906, 3.385, 8.768], [1.822, 2.399, 10.883], [3.947, 0.714, 7.796], [4.269, 9.493, 14.138], [9.305, 6.053, 7.318], [10.2, 1.214, 9.895], [6.349, 5.993, 7.273], [1.804, 5.07, 11.522], [4.941, 2.13, 11.654], [7.565, 9.588, 8.767], [6.233, 4.165, 5.336], [2.226, 7.508, 10.771], [6.339, 5.727, 5.666], [6.504, 0.295, 8.541], [4.877, 0.4, 9.059], [2.542, 9.095, 10.473], [2.498, 0.951, 5.651], [7.126, 8.416, 7.748], [6.422, 2.822, 6.204], [9.533, 4.225, 5.442], [10.262, 6.635, 12.061], [5.853, 7.205, 9.641], [4.94, 1.668, 10.094], [3.945, 9.633, 9.69], [5.906, 7.376, 7.978], [2.306, 3.52, 20.778], [9.441, 3.196, 20.734], [7.734, 5.245, 17.419], [9.414, 7.52, 24.462], [5.932, 8.418, 20.746], [2.411, 8.775, 22.877], [2.56, 9.885, 19.192], [2.414, 0.8, 23.072], [4.163, 10.187, 23.361], [5.913, 8.775, 22.879], [7.968, 6.119, 19.418], [0.666, 6.371, 24.885], [4.163, 3.564, 24.832], [9.414, 6.048, 23.075], [0.664, 8.81, 24.834], [5.912, 3.524, 22.876], [7.659, 3.563, 24.831], [7.663, 8.813, 24.837], [4.165, 1.124, 24.886], [9.212, 8.488, 15.746], [8.703, 9.576, 19.234], [1.26, 1.847, 17.711], [4.164, 4.935, 23.361], [0.664, 10.185, 23.363], [4.155, 7.371, 20.918], [2.357, 4.594, 19.069], [0.664, 3.562, 24.83], [7.662, 1.123, 24.89], [2.414, 3.525, 22.876], [7.699, 7.426, 21.049], [7.63, 4.763, 21.024], [4.164, 6.373, 24.888], [4.152, 9.867, 21.205], [9.413, 8.775, 22.879], [5.915, 0.799, 23.071], [7.528, 0.818, 19.611], [9.839, 7.045, 19.789], [5.912, 6.049, 23.072], [0.727, 2.192, 20.974], [7.663, 10.186, 23.365], [6.78, 6.852, 15.605], [2.415, 7.52, 24.459], [6.049, 3.457, 20.626], [4.488, 0.838, 17.558], [6.485, 3.778, 17.215], [9.412, 0.799, 23.076], [7.375, 3.072, 15.373], [5.914, 2.27, 24.459], [2.029, 7.065, 19.607], [9.413, 2.271, 24.461], [5.913, 7.52, 24.461], [7.662, 6.374, 24.885], [4.17, 4.501, 21.165], [4.053, 5.973, 19.38], [2.85, 1.791, 19.851], [0.664, 1.123, 24.886], [2.415, 2.272, 24.459], [0.644, 9.692, 21.056], [9.472, 1.509, 19.462], [0.928, 0.842, 19.412], [7.662, 4.936, 23.361], [0.687, 4.739, 21.201], [0.664, 4.936, 23.36], [9.349, 9.29, 12.817], [7.698, 2.219, 21.132], [5.903, 9.822, 19.279], [9.276, 8.65, 20.858], [2.416, 6.05, 23.069], [0.629, 5.722, 18.894], [4.16, 8.814, 24.831], [9.413, 3.524, 22.877], [2.505, 8.605, 20.756], [4.932, 0.685, 12.393], [9.505, 4.525, 19.218], [10.648, 9.989, 17.726], [5.137, 4.791, 16.107], [2.464, 1.792, 15.084], [8.691, 6.616, 16.098], [5.433, 1.242, 15.058], [7.621, 9.978, 21.31], [4.408, 10.154, 15.898], [7.045, 2.563, 18.66], [6.833, 1.917, 14.132], [8.199, 7.702, 17.799], [10.326, 0.445, 15.133], [4.017, 6.826, 14.63], [7.656, 0.208, 14.43], [9.375, 0.316, 13.565], [8.974, 9.417, 17.336], [1.454, 0.866, 16.133], [5.365, 1.614, 20.363], [8.928, 6.254, 14.239], [4.977, 6.626, 16.013], [3.92, 3.377, 11.78], [8.343, 1.838, 12.925], [5.216, 8.678, 16.504], [10.293, 6.105, 17.054], [5.362, 4.385, 18.88], [0.19, 1.133, 12.488], [7.86, 10.756, 17.187], [3.895, 6.671, 17.526], [4.235, 10.966, 19.367]]}, "run_times": ["melt and quench of 2 cells with the learned potential PET-MAD, 64 runs (174 atoms): 2,181 to 5,642 s each on 4 vCPUs (AMD EPYC, Intel Xeon).", "r²SCAN relaxation, 128 runs (174 atoms): 111 to 949 s each on 16 vCPUs (AMD EPYC, Intel Xeon).", "HSE06 single point, 4 runs (174 atoms): 442 to 530 s each on 16 vCPUs (AMD EPYC)."]}